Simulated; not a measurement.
{"series": "IrCp(CO)2* → Ir(cyclo[CCHCHCHCH])(CO)2* + H* (Cp is cyclopentadienyl, C5H5) on Ir(211)", "what_changes": "the layer that covers the face", "about": "These values are gathered from the members' own records, and the series may have further members that aren't given here. A pair of members is compared in the methods that have both. The methods disagree on it if two put it in opposite orders, each by more than any stated margin, and it's otherwise too close to tell if one is within that margin. Signs are counted likewise. A percentage is null where the mean size is within the margin. Agreement between methods doesn't show that they're right.", "quantities": [{"quantity": "the top above the free molecule, in eV", "methods_and_checks": ["Plane-wave PAW DFT. rev-vdW-DF2 made the structures and vibrations, from starts that learned potentials proposed, and r²SCAN+rVV10, optB88-vdW and RPBE are single points on those structures. optB88-vdW is close kin to rev-vdW-DF2, so their agreement shows little. RPBE has no dispersion, so it binds large fragments too weakly, to the slab and to each other. A star marks what is adsorbed. Energies are electronic, with no zero-point energy unless they say so. PET-MAD ran with D3 dispersion. A covered cell keeps its whole layer, and no barrier to getting through that is counted. Against 15 barriers of small molecules on Ru, Rh, Ir and NiAl, derived from measurements (three are those of functionals that match molecular beams, one of them RPBE), the mean absolute error was 0.41 eV (46% of the mean size) in rev-vdW-DF2, 0.50 (55%) in r²SCAN+rVV10, 0.35 (39%) in optB88-vdW and 0.16 (18%) in RPBE. On average rev-vdW-DF2 put the 7 from the gas 0.56 eV (77%) too low, the 5 splittings on the surface 0.29 eV (31%) too low and the 3 recombinations 0.28 eV (22%) too high. In rev-vdW-DF2, 29 differences between them of over 0.2 eV (0.87 on average) were 58% off, and 86% had the right sign. So rev-vdW-DF2 missed our pass mark (0.2 eV and 25%, with differences under 50% off and 85% right in sign). RPBE met it. Trends between faces are barely tested. No measured case had a halogen, a precursor or a large ligand, or was on Mo or a silicide. That check is of clean faces. Among spectators only two values were checked, water's binding among O on Ru and CO's barrier to burning among O on Rh (with 0.44 of a layer, against the measured 0.5), and the mean absolute error was 0.18 eV (20% of the mean size) in rev-vdW-DF2, 0.33 (37%) in r²SCAN+rVV10, 0.18 (21%) in optB88-vdW and 0.27 (30%) in RPBE. These are too few for a pass."], "members": [{"member": "none", "rev-vdW-DF2": -4.17, "r²SCAN+rVV10": -4.82, "optB88-vdW": -4.03, "RPBE": -2.01}, {"member": "(Cp)*, 3 in the cell, or 1.6 a nm² (Cp is cyclopentadienyl, C5H5)", "note": "Its own record lists doubts.", "rev-vdW-DF2": -4.07, "r²SCAN+rVV10": -4.7, "optB88-vdW": -4.0, "RPBE": -1.57}, {"member": "H*, 10 in the cell, or 5.5 a nm²", "note": "Its own record lists doubts.", "rev-vdW-DF2": -2.87, "r²SCAN+rVV10": -3.52, "optB88-vdW": -2.68, "RPBE": -0.51}, {"member": "CO*, 14 in the cell, or 7.7 a nm²", "note": "Its own record lists doubts.", "rev-vdW-DF2": -2.02, "r²SCAN+rVV10": -2.68, "optB88-vdW": -1.94, "RPBE": 1.58}, {"member": "NH*, 14 in the cell, or 7.7 a nm²", "note": "Its own record lists doubts.", "rev-vdW-DF2": -2.13, "r²SCAN+rVV10": -2.78, "optB88-vdW": -1.86, "RPBE": 0.88}, {"member": "O*, 14 in the cell, or 7.7 a nm²", "note": "Its own record lists doubts.", "rev-vdW-DF2": -1.48, "r²SCAN+rVV10": -2.29, "optB88-vdW": -1.31, "RPBE": 1.51}], "agreement": {"margin": 0.05, "all methods but RPBE": {"on_each_member's_sign": {"agree": 6, "disagree": 0}, "on_each_pair's_order": {"agree": 13, "disagree": 1, "too_close_to_tell": 1}}, "all methods": {"on_each_member's_sign": {"agree": 3, "disagree": 3}, "on_each_pair's_order": {"agree": 12, "disagree": 2, "too_close_to_tell": 1}}, "r²SCAN+rVV10 against rev-vdW-DF2": {"on_each_member's_sign": {"agree": 6, "disagree": 0}, "on_each_pair's_order": {"agree": 15, "disagree": 0}, "mean_difference": -0.675, "mean_absolute_difference_as_percent_of_the_mean_size": 24.2, "mean_absolute_difference_in_changes_between_members_as_percent_of_their_mean_size": 4.6}, "optB88-vdW against rev-vdW-DF2": {"on_each_member's_sign": {"agree": 6, "disagree": 0}, "on_each_pair's_order": {"agree": 13, "disagree": 1, "too_close_to_tell": 1}, "mean_difference": 0.153, "mean_absolute_difference_as_percent_of_the_mean_size": 5.5, "mean_absolute_difference_in_changes_between_members_as_percent_of_their_mean_size": 6.7}, "RPBE against rev-vdW-DF2": {"on_each_member's_sign": {"agree": 3, "disagree": 3}, "on_each_pair's_order": {"agree": 14, "disagree": 1}, "mean_difference": 2.77, "mean_absolute_difference_as_percent_of_the_mean_size": 99.3, "mean_absolute_difference_in_changes_between_members_as_percent_of_their_mean_size": 47.4}}}]}